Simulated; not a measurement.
{"material": "amorphous Ta₂O₅ on monolayer MoSe₂", "family": "amorphous insulators on monolayer channels", "design": {"channel": "MoSe2", "host": "Ta", "guest": null, "share": 0.5, "nitrogen": 0}, "what": "one periodic stack of amorphous Ta₂O₅ and monolayer MoSe₂, with two interfaces", "formula": "Mo12Ta34H8O89Se24", "method": "A stack is periodic, with one perfect trigonal prismatic sheet of 12 formula units between the two faces of a film of the insulator. The film was melted and quenched alone by the learned potential PET-MAD, with every mass set to 25 u, and four hydrogens on each face, which extra anions balance (two H₂O in an oxide). Restraints kept it within 21 Å, the anions apart, and each hydrogen on an anion near its face. That potential, with D3's dispersion, laid the sheet on the film and set the stack's height. Then r²SCAN+rVV10 relaxed its atoms for up to about eight steps at Γ, and r²SCAN at one other k-point lined up the sheet and the film's middle by the potentials at their atoms. The insulator's edges are medians over 6 cells of the glass alone, which PET-MAD quenched and r²SCAN relaxed. They are from PBE0 with 1/ε∞ of exact exchange, in one snapshot of PET-MAD's zero-point and 300 K vibrations. The sheet is cut from the 2H crystal, as r²SCAN+rVV10 relaxes that. Its edges are the free sheet's in HSE06, each moved as spin–orbit coupling moves r²SCAN's. The code is our DFT code, but for the crystal, the spin–orbit shifts and the glass's ε∞, which are VASP's.", "check_against_measurements": {"summary": "This method failed its check, against 20 barriers for holes by photoemission on MoS₂ and WS₂ of one or more layers. A change of insulator was 1.31 eV off (root mean square), where 0.5 was allowed and predicting no change gives 1.28. The values were 1.0 eV off, and the worst, one each of TiO₂ and ZnO, 2.5 eV. Three changes of channel on silica were 0.95 eV off, against 0.57. Six conduction edges by internal photoemission were from 0.4 eV too low to 1.4 eV too high. These figures are from before hydrogen was tethered to the anions in the melt. The channel's gap, which the barrier for electrons subtracts, is unchecked, as are the density, the permittivity and the bonds.", "properties": {}}, "caveats": ["The barriers rest on the dipoles of the film's faces, which the potential and the assumed amount of hydrogen set, and the standard errors leave that out. The potential feels no long-range field, and nothing keeps a film unpolarised. So a stack's barriers are for the film's middle, between faces whose own can differ by 2 eV. An insulator that is grown on a sheet may meet it quite differently, and its screening of the sheet's gap isn't included.", "A stack has a gap if r²SCAN gives it over 0.3 eV at its one k-point. The others are averaged in, and the mean is unsound if they are the majority.", "By our own rule, a cell is partly crystallised if its cations' strongest Bragg peak is over half a perfect crystal's. Glassy ones have 0.15 to 0.4 of it, and some lie between.", "The hybrid's gaps of these glasses can miss those of real films by about 2 eV either way. Silica's is 9.9 eV against a measured 8.9 (Afanas'ev and Stesmans, 2000).", "The quick quench leaves defects in some films, such as molecules of water, or silicon with under four anions."], "this_stack": {"electron_barrier_ev": 0.905, "hole_barrier_ev": 2.975, "r2scan_gap_at_one_k_point_ev": 1.978}, "mean_of_all_stacks": {"electron_barrier_ev": 0.66, "hole_barrier_ev": 3.221, "percent_with_a_gap": 100.0}, "partly_crystallised": false, "strongest_bragg_peak_of_the_cations": 0.222, "closest_pair_across_without_hydrogen": {"atoms": "Se–O", "angstrom": 2.87}, "hydrogens_on_no_anion": 0, "oxygens_with_two_or_more_hydrogens": 1, "quench_ps": 14.1, "structure_from_learned_potential": {"lattice_angstrom": [[11.46, 0.0, 0.0], [-5.73, 9.924, 0.0], [0.0, 0.0, 27.381]], "sites_fractional": [["Mo", 0.1684, 0.6774, 0.0527], ["Se", 0.8339, 0.3432, 0.9932], ["Se", 0.8353, 0.3448, 0.1138], ["Mo", 0.335, 0.0104, 0.0528], ["Se", 0.0009, 0.6759, 0.9923], ["Se", 0.0014, 0.6771, 0.1131], ["Mo", 0.1677, 0.1768, 0.0527], ["Se", 0.8338, 0.8442, 0.9926], ["Se", 0.8355, 0.8433, 0.1138], ["Mo", 0.3353, 0.5115, 0.0525], ["Se", 0.0007, 0.1768, 0.9927], ["Se", 0.0027, 0.1778, 0.1138], ["Mo", 0.502, 0.8445, 0.0539], ["Se", 0.1676, 0.5099, 0.9923], ["Se", 0.1695, 0.5115, 0.1127], ["Mo", 0.5018, 0.3444, 0.0531], ["Se", 0.1683, 0.0102, 0.9921], ["Se", 0.166, 0.0081, 0.1119], ["Mo", 0.6686, 0.6771, 0.0534], ["Se", 0.3351, 0.3439, 0.9922], ["Se", 0.3341, 0.3451, 0.1122], ["Mo", 0.8352, 0.0105, 0.0538], ["Se", 0.5027, 0.6786, 0.9932], ["Se", 0.5014, 0.6767, 0.1138], ["Mo", 0.6679, 0.1783, 0.0541], ["Se", 0.3365, 0.8443, 0.9925], ["Se", 0.3341, 0.8439, 0.1137], ["Mo", 0.8342, 0.5103, 0.0532], ["Se", 0.5023, 0.1779, 0.9927], ["Se", 0.4997, 0.1774, 0.1139], ["Mo", 0.0003, 0.8423, 0.0523], ["Se", 0.6681, 0.5107, 0.9925], ["Se", 0.668, 0.5103, 0.1139], ["Mo", 0.0014, 0.3438, 0.0533], ["Se", 0.669, 0.0132, 0.9944], ["Se", 0.6686, 0.0109, 0.1143], ["O", 0.2607, 0.2374, 0.3126], ["O", 0.5767, 0.1963, 0.3438], ["O", 0.6315, 0.8779, 0.8942], ["O", 0.3917, 0.0405, 0.6905], ["O", 0.8966, 0.9504, 0.4181], ["O", 0.5007, 0.4896, 0.5615], ["O", 0.5149, 0.5617, 0.6468], ["O", 0.4534, 0.2498, 0.27], ["Ta", 0.924, 0.4271, 0.7665], ["Ta", 0.9643, 0.9108, 0.6856], ["Ta", 0.4287, 0.3403, 0.8076], ["O", 0.3633, 0.2564, 0.5128], ["O", 0.1097, 0.1046, 0.6911], ["O", 0.8876, 0.5646, 0.789], ["O", 0.8078, 0.3991, 0.2901], ["Ta", 0.4064, 0.75, 0.5697], ["O", 0.6394, 0.7465, 0.46], ["O", 0.8969, 0.2384, 0.7759], ["O", 0.3787, 0.6216, 0.5127], ["O", 0.2276, 0.7584, 0.543], ["Ta", 0.418, 0.1281, 0.5276], ["Ta", 0.9932, 0.304, 0.5721], ["O", 0.2914, 0.6013, 0.6127], ["O", 0.4019, 0.6627, 0.3997], ["Ta", 0.8479, 0.8365, 0.478], ["O", 0.4126, 0.8777, 0.6155], ["O", 0.4576, 0.4857, 0.4582], ["O", 0.283, 0.794, 0.3314], ["O", 0.0014, 0.4831, 0.7079], ["O", 0.1804, 0.3485, 0.2558], ["O", 0.6098, 0.9548, 0.4373], ["Ta", 0.8695, 0.0303, 0.3624], ["O", 0.8054, 0.9708, 0.5055], ["O", 0.6372, 0.075, 0.7186], ["Ta", 0.7127, 0.073, 0.4965], ["O", 0.1504, 0.5273, 0.3198], ["Ta", 0.3475, 0.4177, 0.5187], ["O", 0.7571, 0.8718, 0.3293], ["O", 0.0015, 0.1607, 0.6092], ["O", 0.7715, 0.7327, 0.5391], ["O", 0.5746, 0.1307, 0.5028], ["O", 0.8236, 0.8221, 0.6393], ["O", 0.7137, 0.5428, 0.6147], ["Ta", 0.0005, 0.4898, 0.278], ["O", 0.344, 0.2747, 0.6271], ["O", 0.8114, 0.1831, 0.5547], ["O", 0.1765, 0.3806, 0.6744], ["Ta", 0.3231, 0.3053, 0.2469], ["O", 0.197, 0.3498, 0.5671], ["O", 0.6133, 0.4823, 0.802], ["Ta", 0.4435, 0.492, 0.3917], ["O", 0.5681, 0.762, 0.5916], ["O", 0.2958, 0.9914, 0.4841], ["O", 0.4627, 0.2041, 0.7763], ["O", 0.7113, 0.6476, 0.2586], ["O", 0.0217, 0.86, 0.4937], ["Ta", 0.6863, 0.69, 0.5984], ["O", 0.0111, 0.633, 0.4672], ["O", 0.9699, 0.8312, 0.3196], ["O", 0.1024, 0.8969, 0.6518], ["O", 0.8546, 0.9932, 0.716], ["O", 0.9474, 0.3088, 0.3123], ["O", 0.6792, 0.9425, 0.802], ["O", 0.6706, 0.6245, 0.7213], ["O", 0.2179, 0.1805, 0.7885], ["Ta", 0.5381, 0.3852, 0.615], ["O", 0.554, 0.2719, 0.5733], ["Ta", 0.7715, 0.6403, 0.7772], ["O", 0.5896, 0.6069, 0.354], ["O", 0.5743, 0.3148, 0.675], ["O", 0.8239, 0.3919, 0.3984], ["O", 0.5189, 0.882, 0.5195], ["Ta", 0.2932, 0.5762, 0.7942], ["Ta", 0.5861, 0.7627, 0.8389], ["O", 0.3205, 0.0298, 0.5843], ["Ta", 0.4805, 0.5654, 0.7126], ["O", 0.8159, 0.6756, 0.4382], ["O", 0.2727, 0.4228, 0.3633], ["O", 0.0252, 0.2277, 0.3897], ["Ta", 0.1176, 0.303, 0.3243], ["O", 0.2654, 0.0145, 0.3429], ["O", 0.0489, 0.6698, 0.2731], ["Ta", 0.0423, 0.3394, 0.4476], ["O", 0.1944, 0.3393, 0.469], ["Ta", 0.135, 0.8387, 0.3138], ["O", 0.8477, 0.201, 0.4563], ["Ta", 0.5013, 0.7776, 0.4589], ["O", 0.3062, 0.5923, 0.7209], ["Ta", 0.1632, 0.8012, 0.4891], ["Ta", 0.7714, 0.0637, 0.7533], ["O", 0.3877, 0.7172, 0.8381], ["Ta", 0.5596, 0.1964, 0.7232], ["Ta", 0.7664, 0.2764, 0.3443], ["Ta", 0.8991, 0.5884, 0.4097], ["O", 0.7326, 0.3225, 0.75], ["O", 0.1919, 0.9254, 0.2494], ["O", 0.2442, 0.1602, 0.2033], ["O", 0.4467, 0.3274, 0.3807], ["O", 0.5372, 0.611, 0.8779], ["O", 0.4072, 0.3943, 0.7315], ["O", 0.0304, 0.4442, 0.2155], ["O", 0.0019, 0.1085, 0.3132], ["O", 0.7525, 0.7547, 0.8201], ["O", 0.0202, 0.4373, 0.6165], ["O", 0.1957, 0.731, 0.6665], ["O", 0.8095, 0.5841, 0.3498], ["O", 0.4238, 0.3135, 0.8706], ["O", 0.5061, 0.6693, 0.7734], ["O", 0.4637, 0.4719, 0.2271], ["O", 0.7589, 0.1108, 0.3583], ["O", 0.0244, 0.3948, 0.5124], ["Ta", 0.2359, 0.6638, 0.3794], ["Ta", 0.1665, 0.5544, 0.6631], ["Ta", 0.4074, 0.1915, 0.3342], ["O", 0.0985, 0.4974, 0.4131], ["O", 0.1039, 0.5072, 0.7997], ["Ta", 0.17, 0.2399, 0.6422], ["O", 0.2724, 0.7689, 0.4394], ["O", 0.9282, 0.7967, 0.7376], ["O", 0.0664, 0.6983, 0.3741], ["O", 0.3113, 0.4336, 0.8139], ["Ta", 0.7644, 0.7055, 0.3186], ["Ta", 0.2849, 0.9217, 0.6427], ["H", 0.5596, 0.5391, 0.2363], ["H", 0.1554, 0.8608, 0.2232], ["H", 0.2207, 0.0717, 0.2178], ["H", 0.0827, 0.3981, 0.2148], ["H", 0.2016, 0.1543, 0.754], ["H", 0.5132, 0.5182, 0.8843], ["H", 0.5991, 0.8343, 0.9255], ["H", 0.1615, 0.2193, 0.795]]}, "structure_after_r2scan": {"lattice_angstrom": [[11.46, 0.0, 0.0], [-5.73, 9.924, 0.0], [0.0, 0.0, 27.381]], "sites_fractional": [["Mo", 0.163, 0.6965, 0.0499], ["Se", 0.8286, 0.3621, 0.99], ["Se", 0.8303, 0.364, 0.1116], ["Mo", 0.3295, 0.0294, 0.0499], ["Se", 0.9954, 0.6945, 0.989], ["Se", 0.9963, 0.6965, 0.1107], ["Mo", 0.1622, 0.1956, 0.0499], ["Se", 0.8279, 0.863, 0.9893], ["Se", 0.83, 0.8622, 0.111], ["Mo", 0.3292, 0.5294, 0.05], ["Se", 0.9951, 0.1958, 0.9897], ["Se", 0.9972, 0.1966, 0.1113], ["Mo", 0.496, 0.8636, 0.0512], ["Se", 0.1622, 0.529, 0.9893], ["Se", 0.164, 0.5307, 0.1103], ["Mo", 0.4954, 0.3626, 0.0504], ["Se", 0.1627, 0.0291, 0.9888], ["Se", 0.1597, 0.0257, 0.1092], ["Mo", 0.6629, 0.6963, 0.0505], ["Se", 0.3293, 0.3627, 0.9893], ["Se", 0.3278, 0.3626, 0.1105], ["Mo", 0.8297, 0.0297, 0.0509], ["Se", 0.496, 0.6972, 0.9906], ["Se", 0.4958, 0.6955, 0.1114], ["Mo", 0.6624, 0.1975, 0.0514], ["Se", 0.3308, 0.8632, 0.9895], ["Se", 0.3283, 0.863, 0.1112], ["Mo", 0.8294, 0.5292, 0.0504], ["Se", 0.4968, 0.1969, 0.9897], ["Se", 0.4942, 0.196, 0.1115], ["Mo", 0.9945, 0.8611, 0.0492], ["Se", 0.6622, 0.5291, 0.9898], ["Se", 0.6627, 0.5293, 0.1111], ["Mo", 0.9959, 0.3628, 0.0505], ["Se", 0.6633, 0.0324, 0.9913], ["Se", 0.6632, 0.0302, 0.1119], ["O", 0.2633, 0.2323, 0.3106], ["O", 0.5831, 0.1963, 0.3405], ["O", 0.6298, 0.8819, 0.8915], ["O", 0.3882, 0.0326, 0.6905], ["O", 0.9009, 0.9448, 0.4198], ["O", 0.5026, 0.4855, 0.5621], ["O", 0.5135, 0.5509, 0.6483], ["O", 0.4598, 0.2566, 0.269], ["Ta", 0.9222, 0.4189, 0.767], ["Ta", 0.9586, 0.8983, 0.6877], ["Ta", 0.422, 0.3282, 0.811], ["O", 0.3668, 0.2527, 0.5119], ["O", 0.108, 0.0921, 0.7023], ["O", 0.8839, 0.5537, 0.791], ["O", 0.8204, 0.4033, 0.2905], ["Ta", 0.4097, 0.7442, 0.5709], ["O", 0.6425, 0.7414, 0.4588], ["O", 0.8915, 0.2285, 0.7743], ["O", 0.3845, 0.6188, 0.513], ["O", 0.232, 0.7515, 0.5443], ["Ta", 0.4205, 0.1231, 0.5277], ["Ta", 0.0069, 0.302, 0.5719], ["O", 0.2957, 0.5961, 0.6152], ["O", 0.403, 0.6569, 0.3998], ["Ta", 0.8519, 0.8284, 0.4784], ["O", 0.4142, 0.8716, 0.6164], ["O", 0.4643, 0.483, 0.4573], ["O", 0.2894, 0.7977, 0.3334], ["O", 0.0001, 0.4798, 0.7086], ["O", 0.1846, 0.3485, 0.257], ["O", 0.6139, 0.9509, 0.439], ["Ta", 0.8709, 0.0257, 0.3648], ["O", 0.8066, 0.961, 0.5066], ["O", 0.6317, 0.0667, 0.7193], ["Ta", 0.7182, 0.0659, 0.4991], ["O", 0.1601, 0.5348, 0.3206], ["Ta", 0.3525, 0.4149, 0.517], ["O", 0.7579, 0.8667, 0.3321], ["O", 0.0213, 0.1583, 0.6112], ["O", 0.7725, 0.7233, 0.5394], ["O", 0.5783, 0.1242, 0.5057], ["O", 0.8217, 0.8071, 0.6404], ["O", 0.7111, 0.5314, 0.6161], ["Ta", 0.0118, 0.4907, 0.277], ["O", 0.3372, 0.2694, 0.6288], ["O", 0.8237, 0.1741, 0.5563], ["O", 0.1701, 0.3715, 0.6784], ["Ta", 0.3296, 0.3083, 0.2449], ["O", 0.2008, 0.3533, 0.5609], ["O", 0.6069, 0.4707, 0.8053], ["Ta", 0.4455, 0.4893, 0.3909], ["O", 0.5692, 0.7539, 0.5942], ["O", 0.2988, 0.9865, 0.4845], ["O", 0.4583, 0.1951, 0.7773], ["O", 0.7215, 0.6498, 0.2592], ["O", 0.0252, 0.8554, 0.4943], ["Ta", 0.6852, 0.6783, 0.5982], ["O", 0.015, 0.6297, 0.4691], ["O", 0.9746, 0.8301, 0.321], ["O", 0.1031, 0.897, 0.6529], ["O", 0.85, 0.984, 0.7128], ["O", 0.958, 0.3098, 0.3121], ["O", 0.6786, 0.931, 0.7998], ["O", 0.6646, 0.6076, 0.7233], ["O", 0.2115, 0.164, 0.795], ["Ta", 0.5333, 0.3778, 0.6167], ["O", 0.5496, 0.2645, 0.5752], ["Ta", 0.7642, 0.6256, 0.7795], ["O", 0.5908, 0.5999, 0.3524], ["O", 0.5663, 0.3062, 0.6763], ["O", 0.8247, 0.3851, 0.3987], ["O", 0.5254, 0.8761, 0.5212], ["Ta", 0.2903, 0.5652, 0.7958], ["Ta", 0.5841, 0.7579, 0.8397], ["O", 0.3207, 0.0233, 0.5841], ["Ta", 0.4756, 0.554, 0.7138], ["O", 0.8204, 0.6683, 0.4394], ["O", 0.2729, 0.4146, 0.3632], ["O", 0.0269, 0.2226, 0.3902], ["Ta", 0.1204, 0.2902, 0.3242], ["O", 0.2709, 0.0151, 0.3428], ["O", 0.059, 0.6714, 0.274], ["Ta", 0.0433, 0.3379, 0.447], ["O", 0.2006, 0.3455, 0.466], ["Ta", 0.1402, 0.8391, 0.3137], ["O", 0.8508, 0.1929, 0.4579], ["Ta", 0.5045, 0.7727, 0.4592], ["O", 0.3022, 0.5855, 0.7225], ["Ta", 0.1689, 0.7951, 0.49], ["Ta", 0.7678, 0.0539, 0.7515], ["O", 0.3857, 0.7077, 0.8388], ["Ta", 0.5555, 0.1891, 0.7244], ["Ta", 0.7725, 0.2757, 0.343], ["Ta", 0.9062, 0.5834, 0.4103], ["O", 0.7298, 0.3163, 0.7493], ["O", 0.1971, 0.9277, 0.2499], ["O", 0.2504, 0.1664, 0.2005], ["O", 0.4501, 0.3245, 0.3801], ["O", 0.5369, 0.6088, 0.8796], ["O", 0.398, 0.3825, 0.7325], ["O", 0.0367, 0.4459, 0.2139], ["O", 0.0032, 0.0979, 0.315], ["O", 0.7481, 0.7439, 0.8209], ["O", 0.0245, 0.4315, 0.6166], ["O", 0.1945, 0.7244, 0.6662], ["O", 0.817, 0.5831, 0.3511], ["O", 0.419, 0.2934, 0.8727], ["O", 0.5014, 0.6574, 0.7745], ["O", 0.4672, 0.4754, 0.2238], ["O", 0.7642, 0.1098, 0.3581], ["O", 0.0228, 0.3892, 0.5122], ["Ta", 0.239, 0.662, 0.3787], ["Ta", 0.1664, 0.5477, 0.6642], ["Ta", 0.413, 0.1917, 0.3328], ["O", 0.0937, 0.4956, 0.4127], ["O", 0.1007, 0.4953, 0.8003], ["Ta", 0.1683, 0.2245, 0.6532], ["O", 0.2778, 0.7638, 0.4413], ["O", 0.922, 0.7831, 0.7385], ["O", 0.0731, 0.7011, 0.3759], ["O", 0.3094, 0.4239, 0.8168], ["Ta", 0.7702, 0.7037, 0.3193], ["Ta", 0.2837, 0.915, 0.6425], ["H", 0.561, 0.5407, 0.2339], ["H", 0.1649, 0.8654, 0.2228], ["H", 0.2252, 0.0773, 0.2146], ["H", 0.0909, 0.4021, 0.2117], ["H", 0.1861, 0.1353, 0.7608], ["H", 0.5425, 0.5331, 0.8921], ["H", 0.5933, 0.8485, 0.9238], ["H", 0.1486, 0.191, 0.8062]]}, "definitions": "The barrier for holes is the channel's valence edge less the insulator's, and that for electrons is the insulator's conduction edge less the channel's. By our own rule, the glass's valence edge passes over one filled level for every 20 anions, which in oxides usually puts it 0.2 to 0.7 eV under the highest, and with nitrogen can put it further. Its conduction edge passes over up to as many empty levels that are spread over fewer than ten atoms.", "run_times": ["r²SCAN and HSE06 on the channel in our DFT code, 2 runs (3 to 12 atoms): 10 to 58 s each on 16 vCPUs (AMD EPYC).", "melt, quench and vibrations of the glass with PET-MAD, 6 runs (98 atoms): 900 to 1,981 s each on 4 vCPUs (AMD EPYC, Intel Xeon).", "r²SCAN relaxation of the glass in our DFT code, 6 runs (98 atoms): 135 to 507 s each on 16 vCPUs (AMD EPYC, Intel Xeon).", "levels of the glass in our DFT code, once with HSE06 and twice with dielectric-dependent PBE0, 6 runs (98 atoms): 205 to 414 s each on 16 vCPUs (AMD EPYC).", "melt and quench of the film with PET-MAD, 16 runs (131 atoms): 1,099 to 2,170 s each on 4 vCPUs (AMD EPYC, Intel Xeon).", "relaxation of the sheet on the film with PET-MAD and D3, 16 runs (167 atoms): 329 to 909 s each on 4 vCPUs (AMD EPYC, Intel Xeon).", "r²SCAN+rVV10 relaxation of the stack in our DFT code, 16 runs (167 atoms): 90 to 178 s each on 16 vCPUs (AMD EPYC)."]}